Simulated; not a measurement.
{"formula": "Ni3RuPt", "space_group": "P-1", "property": "magnetocrystalline anisotropy and orbital moments", "method": {"name": "r²SCAN with spin–orbit coupling, in the projected form, by second variation, summed by tetrahedra, without the spins' canting", "program": "dft", "known_error": "On 20 ferromagnetic metals in our tests, given their measured structures and orders, it had the measured easy direction for 16 and the anisotropy constant within a factor of two for 10, but another order can reverse its sign. r²SCAN has no unique form for spins that can tilt. On 60 random magnets with small cells, in the DFT code but with smearing, older PAW data and coarser k-meshes, the spin–orbit part in its multicollinear form, which we trust less, differed from the projected form's by a median of 21%, and had the other sign for 6."}, "notes": ["The anisotropy field is 2K/M, the magnetic hardness is √(K/μ₀M²), and the bound on the energy product is for a coercivity as large as that field.", "With so heavy an element, second variation can be a third off a self-consistent result.", "The anisotropy is for 0 K, and includes the dipolar energy. We haven't tested the orbital moments against measurements.", "An element's sites are numbered as they come in the structure.", "The remaining notes are on the crystal's structure and ground state.", "The magnetic orders were compared without spin–orbit coupling, which is strong on Ru, and can change which is lowest.", "r²SCAN can give a metal moments that are too large, or that the real one lacks, and can choose the wrong order."], "values": {"anisotropy_constant_MJ_per_m3": 1.7, "anisotropy_energy_meV_per_magnetic_atom": 0.16, "easy_axis": "[1 0.14 −0.21]", "hard_axis": "[0.80 0.65 1]", "direction_is_clear_of_the_k_point_error": true, "anisotropy_field_T": 6.4, "magnetic_hardness_parameter": 2.2, "bound_on_the_energy_product_kJ_per_m3": 88, "spin_magnetisation_T": 0.66, "orbital_moments_μB": {"spins along [1 0.14 −0.21]": {"Ni1": 0.033, "Ni2": 0.056, "Ni3": 0.044, "Ru": 0.049, "Pt": 0.042}, "spins along [−0.08 1 0]": {"Ni1": 0.035, "Ni2": 0.037, "Ni3": 0.043, "Ru": 0.029, "Pt": 0.081}}}, "structure": {"cell": {"a": 4.459, "b": 4.53, "c": 6.837, "alpha": 109.34, "beta": 102.81, "gamma": 99.16}, "sites": [["Ni", "2i", 0.2379, 0.3963, 0.0511], ["Ni", "2i", 0.2419, 0.0043, 0.247], ["Ni", "2i", 0.2525, 0.5976, 0.4503], ["Ru", "2i", 0.2569, 0.8047, 0.8578], ["Pt", "2i", 0.2618, 0.2082, 0.6535]], "relaxed_in": "r²SCAN", "starting_structure": "a calculated one from the Alexandria database"}, "ground_state": {"method": "r²SCAN", "program": "dft", "energy_above_hull_meV_per_atom": 104, "magnetic_order": "ferromagnetic"}, "notes_on_the_results": {"notes": ["Spin–orbit coupling is added to the collinear state by second variation. In r²SCAN the spin moments within atomic spheres are Ni1 0.79, Ni2 0.80, Ni3 0.84, Ru 0.97, Pt 0.28 μB. The magnetic atoms are taken to be those of Ni1, Ni2, Ni3 and Ru.", "The easiest direction is [1 0.14 −0.21]. Spins along [−0.08 1 0] cost 0.164 meV per magnetic atom more, and along [0.80 0.65 1], the hardest, 0.385. The barrier between the first two is K = 1.70 MJ/m³, to within about 0.17 from the k-points and how they are summed.", "In meV per magnetic atom, the energy along [−0.08 1 0] less that along [1 0.14 −0.21] is made of +0.130 from spin–orbit coupling in second variation with smearing, +0.032 from removing the smearing and +0.001 from the dipolar fields between the atoms (without a sample's shape). Half the change in each element's spin–orbit energy is Ni −0.050, Ru +0.024, Pt +0.145. That splits what two elements cause together equally between them, and would add up to the first part if second order were exact.", "Orbital moments are means over a site's atoms, projected on orthogonalised (Löwdin) atomic orbitals, in second variation, and positive where parallel to the atom's spin.", "The dipolar part is summed over the spin density of the run without spin–orbit coupling. It leaves out each atom's field on itself, taking an atom to be all the points that lie nearest to it.", "In its projected form, r²SCAN sees the spin density only along the direction that is being tested, so a tilt of the spins away from that direction has no exchange field. Symmetry lets the spins cant when they lie along some of these directions. The projected form leaves out the energy of that canting, which can exceed the whole anisotropy, and reverse its sign.", "The finest k-mesh has 9,720 points. The directions' energies are summed on it by tetrahedra, which have no smearing but converge more slowly with the k-mesh. The density, the spin and orbital moments and the elements' shares have a Gaussian smearing of 0.1 eV. The PAW data and the cutoff, of 627 eV, are the defaults of the DFT code."]}, "run_times": {"this_property": ["r²SCAN single point (10 atoms, 360 k-points, spin-polarised): 35 s on 16 vCPUs (Intel Xeon).", "NumPy and SciPy, dipolar sum over the spin density: 3 s on 16 vCPUs (Intel Xeon).", "r²SCAN single point with force-theorem magnetic anisotropy, continued from the converged state, 2 runs (10 atoms, 360 k-points, spin-polarised): 11 min (2,880-point k-mesh for the non-self-consistent bands) and 26 min (9,720-point k-mesh for the non-self-consistent bands) on 16 vCPUs (Intel Xeon).", "Together these used 10 vCPU-hours."]}}